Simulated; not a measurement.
{"what": "the Si 2p and O 1s XPS lines at a defect", "defect": "Si in place of Hf", "place": "2.9 Å from the electrode's outer plane at interface 1", "stack": "monoclinic HfO₂(001) between Ti₃AlC(001) electrodes", "series": ["XPS lines: Impurities in place of the oxide's cation at interface 1, in a stack of monoclinic HfO₂(001) between Ti₃AlC(001) electrodes, by the element", "XPS lines: Si in place of the oxide's cation at the interface, for monoclinic HfO₂ between electrodes, by the electrode"], "model": "The clean cell has 276 atoms and an area of 132 Å², with sides of 11.5 and 11.6 Å. It repeats the electrode and the oxide with no vacuum, so it's a shorted capacitor with two interfaces, whose outer planes of metal are 18.8 Å apart. The electrode is 5 atomic planes of cubic antiperovskite Ti₃AlC(001), ending in its planes of Ti and Al, as a stand-in for TiAlC. It's strained by −1.7% and −3.0% in the plane, to fit the oxide, which has r²SCAN's lattice. The oxide has its exact formula, with no further oxygen for the electrode. From interface 1 to 2, its planes of 10 cations have 10, 20, 20, 20, 20, 20 and 10 O atoms before, between and after them. The learned potential PET-MAD annealed its faces from 2200 K, with springs that kept the electrode whole and the layers from mixing. r²SCAN took the lowest of 2 such stacks, tried 14 local disturbances on it (none of the last round lowered it by over 0.06 eV), and relaxed its atoms and period. It is one model, and a real interface has many structures.", "method": "XPS binding energies by ΔSCF in VASP 6.6.1, with plane waves to 420 eV and PAW potentials, in the meta-GGA r²SCAN, the meta-GGA LAK and the GGA PBEsol, each self-consistent. A binding energy is the total energy with one core electron taken from one atom, less the ground state's, with the atoms held. The valence electrons relax about the hole. The hole is spherical and has no spin, and the other core electrons are frozen, so there are no multiplets, spin–orbit splittings, satellites or widths. The structures were relaxed beforehand in our DFT code's r²SCAN. The runs have the one k-point (¼, ¼, 0), 0.2 eV of Gaussian smearing and no spin. The electron goes to the Fermi level, so the cell stays neutral. The hole's periodic images are removed by this study's own model of a Gaussian charge between grounded plates, with the oxide's calculated optical permittivity. The metal's electrons screen the hole, partly on its own atom, whose gain is counted in the bands within about 1 eV of the Fermi level. Holes are made only in the metal and within about 5.5 Å of it, since in so small a cell a further one and its images can pull the oxide's conduction band down to the Fermi level. The defect has the lowest form that a search found near its site, from starts that were built by rule or proposed by learned potentials. It's named as it was built, and its bonds show what it became. Only a few of the added and near atoms have a hole. Most near ones were picked for a bond to an added atom or for the largest change of their potential in our DFT code, so they aren't typical. The Fermi level sets its charge. Its own images are removed by that model too, with the static permittivity and a charge that is fitted to the far atoms' levels. The PAW files are Al_GW, C, Hf_sv_GW, O, Si_GW and Ti_sv. Where mixing didn't settle, a run went on by direct minimisation, and any error from FEXCP is that first try's.", "known_errors": "Against measurements, this study's HSE06 values (r²SCAN's at metals) were off on average by 0.32 eV (28.4%) in 55 shifts of atoms at interfaces or defects (with the right sign in 50 of the 51 of 0.3 eV or more), 0.33 eV (12.1%) in 16 shifts between layers (with the right sign in 16 of the 16 of 0.3 eV or more) and 0.42 eV (42% of a typical shift of 1 eV) in 38 lines counted from another element's or from a metal's Fermi level. Our marks are 25% with nine right signs in ten for each of the first two groups, and 0.5 eV for the third. By those, the first misses. Without GeO₂'s values, whose miss led us to change Ge's PAW file, the first group was 0.29 eV (26.6%) off, and the first misses. 49 more measured values have no calculated one. A measured peak's assignment to a bonding is itself often inferred, and some were measured on another shell, as Ga's and Ge's 3d. Of the shifts in the first two groups, Si's 36 were 0.20 eV (10.8%) off; O's 12 were 0.50 eV (32.1%) off. As a test of the frozen core, HSE06's shifts between gas molecules were set against all-electron ΔSCF in PySCF: Si 2p was, on average over 5 shifts, 0.26 eV (12%) too large; O 1s was, on average over 15 shifts, 0.02 eV (1%) off. The oxide's binding energies include this model's interface dipole, and are probably too high: against 18 measurements, such stacks' barriers for electrons in our DFT code's HSE06 were 0.8 eV off on average (25%) with oxidised interfaces and 1.3 eV (42%) with stoichiometric ones, mostly too low. In r²SCAN, in two stacks on Ru, a 4 × 4 mesh of k-points lowered the metal's line by 0.12 to 0.13 eV, which can be most of a metal atom's shift, and six of the oxide's by up to 0.06 eV (6% of a shift of 1 eV). In four stacks, twice the area moved eight of the oxide's lines by −0.07 to +0.12 eV. It raised most those whose hole draws part of an electron into the oxide, as happens where the barrier is low. ", "notes": ["With spin, our DFT code's r²SCAN gives some of the clean stack's atoms moments of up to 0.7 μB, which these runs lack."], "conventions": "A shift is positive where the binding energy is higher, and counts from a layer's mean line in the clean stack: O 1s from that of the monoclinic HfO₂(001). A mean line is that of the layer's regular inner atoms, with their mean initial state and the mean screening of up to three of them. In the oxide they are those 3 to 5.5 Å from the metal, which screens them more than it would a thick film, and so unevenly that this zero is uncertain by a few tenths of an eV. A shift's initial-state part is that of the core's Kohn–Sham level in the ground state, and its final-state part is the rest, which comes from how the hole is screened. Each binding energy is calculated as a difference from the same line in a gas, and put on an absolute scale by the measured Si 2p at 107.3 eV in SiH₄ (as given in Ozaki, arXiv:1607.05544, 2016) and O 1s at 539.9 eV in H₂O (as given in Huang, J. Chem. Theory Comput., 20, 7990, 2024). A shift uses no measured value. Bader charges are our DFT code's, in r²SCAN, without the hole. Atoms keep their numbers in the clean stack. A depth counts from the plane that divides two layers, which an interface's own atoms can lie on either side of. Added atoms follow the last. A change is an atom's binding energy with the defect, less its own in the clean stack. Places in Å count from the defect's centre, with z across the layers.", "mean_lines_of_the_clean_stack": [{"line": "O 1s", "layer": "monoclinic HfO₂(001)", "inner_atoms": 40, "of_which_a_hole_counts_in_the_mean": 3, "shift_eV": "the zero", "O 1s binding energy from the Fermi level, eV": {"r²SCAN": 531.75, "LAK": 531.73, "PBEsol": 531.76}, "standard_deviation_of_their_initial_state_shifts_in_PBEsol_eV": 0.21, "part of the line that is screening by the other layers, in the continuum model, eV": -0.27}], "the_same_atoms_in_the_clean_stack": [{"atom": "O134", "place": "4.8 Å into the monoclinic HfO₂(001) from the electrode's outer plane at interface 1", "bonds_angstrom": {"Hf143": 2.066, "Hf140": 2.084, "Hf114": 2.105}, "bond_angles_degrees": [105, 112, 140], "bader_charge": -1.34, "O 1s shift, eV": {"r²SCAN": -0.28, "LAK": -0.27, "PBEsol": -0.27}, "parts_of_PBEsol's_shift_eV": {"initial_state": -0.25, "final_state": -0.02}, "O 1s binding energy from the Fermi level, eV": {"r²SCAN": 531.46, "LAK": 531.45, "PBEsol": 531.49}, "its_gain_of_electrons_with_the_hole_in_r²SCAN": 0.0}, {"atom": "O104", "place": "2.1 Å into the monoclinic HfO₂(001) from the electrode's outer plane at interface 1", "bonds_angstrom": {"Hf110": 2.008, "Hf114": 2.045, "Ti92": 2.086}, "bond_angles_degrees": [91, 131, 135], "bader_charge": -1.36, "O 1s shift, eV": {"r²SCAN": -0.8, "LAK": -0.84, "PBEsol": -0.69}, "parts_of_PBEsol's_shift_eV": {"initial_state": -0.25, "final_state": -0.44}, "O 1s binding energy from the Fermi level, eV": {"r²SCAN": 530.94, "LAK": 530.88, "PBEsol": 531.07}, "its_gain_of_electrons_with_the_hole_in_r²SCAN": -0.01}], "with_the_defect": [{"place": "2.9 Å into the monoclinic HfO₂(001) from the electrode's outer plane at interface 1", "new_bonds_angstrom": {"O99–Si277": 1.63, "O104–Si277": 1.63, "O120–Si277": 1.65, "O134–Si277": 1.67}, "atoms_with_a_hole": [{"atom": "Si277", "which": "added", "place": "2.9 Å into the monoclinic HfO₂(001) from the electrode's outer plane at interface 1", "bonds_angstrom": {"O99": 1.63, "O104": 1.633, "O120": 1.648, "O134": 1.674}, "bader_charge": 3.31, "Si 2p binding energy from the Fermi level, eV": {"r²SCAN": 103.64, "LAK": 103.81, "PBEsol": 103.34}, "its_gain_of_electrons_with_the_hole_in_r²SCAN": 0.05}, {"atom": "O134", "which": "bonded to the added Si", "place": "4.4 Å into the monoclinic HfO₂(001) from the electrode's outer plane at interface 1", "bonds_angstrom": {"Si277": 1.674, "Hf143": 2.134, "Hf140": 2.238}, "bond_angles_degrees": [101, 125, 133], "bader_charge": -1.54, "O 1s shift, eV": {"r²SCAN": 0.9, "LAK": 0.97, "PBEsol": 0.81}, "parts_of_PBEsol's_shift_eV": {"initial_state": 0.35, "final_state": 0.46}, "O 1s binding energy from the Fermi level, eV": {"r²SCAN": 532.65, "LAK": 532.69, "PBEsol": 532.58}, "its_gain_of_electrons_with_the_hole_in_r²SCAN": 0.0, "change_eV": {"r²SCAN": 1.18, "LAK": 1.24, "PBEsol": 1.08}, "parts_of_PBEsol's_change_eV": {"initial_state": 0.6, "final_state": 0.48}}, {"atom": "O104", "which": "bonded to the added Si", "place": "2.0 Å into the monoclinic HfO₂(001) from the electrode's outer plane at interface 1", "bonds_angstrom": {"Si277": 1.633, "Hf110": 2.039, "Ti92": 2.072}, "bond_angles_degrees": [93, 128, 138], "bader_charge": -1.57, "O 1s shift, eV": {"r²SCAN": 0.27, "LAK": 0.27, "PBEsol": 0.3}, "parts_of_PBEsol's_shift_eV": {"initial_state": 0.18, "final_state": 0.12}, "O 1s binding energy from the Fermi level, eV": {"r²SCAN": 532.02, "LAK": 532.0, "PBEsol": 532.07}, "its_gain_of_electrons_with_the_hole_in_r²SCAN": -0.01, "change_eV": {"r²SCAN": 1.07, "LAK": 1.11, "PBEsol": 0.99}, "parts_of_PBEsol's_change_eV": {"initial_state": 0.43, "final_state": 0.56}}], "near_atoms_angstrom": {"Si277": [0.0, 0.0, 0.0], "O99": [1.36, -0.5, -0.75], "O104": [-0.47, 1.29, -0.88], "O120": [-1.32, -0.92, 0.34], "O134": [0.13, 0.55, 1.58], "O123": [2.62, -0.4, 1.47], "Hf140": [-1.92, 0.08, 2.35], "O129": [0.71, -2.71, 1.46], "O125": [-2.39, 1.95, 0.97], "Hf110": [-1.15, 3.1, -0.22], "Ti86": [1.62, -1.08, -2.77], "Hf108": [3.38, 0.41, -0.17], "Ti92": [-1.05, 1.69, -2.83], "Hf143": [1.81, 1.02, 2.81], "Al93": [-1.1, -1.07, -3.14], "Hf111": [-3.08, -1.85, -0.12], "O119": [0.64, 3.56, 0.51]}, "PBEsol's initial-state changes of the near atoms' lines, with no hole, eV": {"O99 1s": 0.51, "O104 1s": 0.43, "O120 1s": 0.56, "O134 1s": 0.6, "O123 1s": -0.6, "Hf140 4f": 0.35, "O129 1s": -0.45, "O125 1s": -0.02, "Hf110 4f": 0.09, "Ti86 2p": 0.23, "Hf108 4f": 0.07, "Ti92 2p": -0.07, "Hf143 4f": 0.03, "Al93 2p": -0.01, "Hf111 4f": 0.24, "O119 1s": 0.03}}], "agreement_of_the_functionals_on_the_changes": {"margin": 0.1, "all methods": {"on_each_atom's_sign": {"agree": 2, "disagree": 0}, "on_each_pair's_order": {"agree": 0, "disagree": 0, "too_close_to_tell": 1}}, "LAK against r²SCAN": {"on_each_atom's_sign": {"agree": 2, "disagree": 0}, "on_each_pair's_order": {"agree": 1, "disagree": 0}, "mean_difference": 0.05, "mean_absolute_difference_as_percent_of_the_mean_size": 4.4, "mean_absolute_difference_in_changes_between_atoms_as_percent_of_their_mean_size": 18.2}, "PBEsol against r²SCAN": {"on_each_atom's_sign": {"agree": 2, "disagree": 0}, "on_each_pair's_order": {"agree": 0, "disagree": 0, "too_close_to_tell": 1}, "mean_difference": -0.09, "mean_absolute_difference_as_percent_of_the_mean_size": 8.0, "mean_absolute_difference_in_changes_between_atoms_as_percent_of_their_mean_size": 18.2}}, "median minutes for one hole on 32 CPUs, with each functional starting from the last one's orbitals": {"PBEsol": 27.8, "r²SCAN": 13.8, "LAK": 18.3}, "run_times": ["single points of the ground state in VASP, in PBEsol, then r²SCAN, then LAK, 2 runs (276 atoms): 4,255 to 4,278 s each on 32 vCPUs (AMD EPYC, Intel Xeon).", "single points with a core hole in VASP, in PBEsol, then r²SCAN, then LAK, 8 runs (276 atoms): 1,689 to 5,711 s each on 32 vCPUs (AMD EPYC)."]}